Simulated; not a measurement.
{"formula": "YMgIr", "space_group": "P-62m", "property": "Mössbauer parameters", "of": {"nucleus": "193Ir"}, "method": {"name": "r²SCAN", "program": "dft", "known_error": "These runs use's own PAW data, which differ from the ground state's."}, "notes": ["Spin–orbit coupling is left out, which can move the gradients at and beside Ir. In our tests it moved some heavy elements' by next to nothing, and Bi's in Bi₂Se₃ by over half."], "caution": "Some of these results are doubtful; see the notes after them.", "values": {"sites": {"Ir1": {"isomer_shift_mm_per_s": 1.91, "quadrupole_splitting_mm_per_s": null}, "Ir2": {"isomer_shift_mm_per_s": 2.24, "quadrupole_splitting_mm_per_s": 2.25, "Vzz_1e21_V_per_m2": 14.6, "asymmetry": 0, "Vzz_axis": "along c"}}, "mean_isomer_shift_mm_per_s": 2.13}, "structure": {"cell": {"a": 7.229, "c": 4.065}, "sites": [["Y", "3f", 0.4096, 0, 0], ["Mg", "3g", 0.7563, 0, 0.5], ["Ir", "1a", 0, 0, 0], ["Ir", "2d", "1/3", "2/3", 0.5]], "relaxed_in": "r²SCAN", "starting_structure": "a calculated one from the Open Quantum Materials Database"}, "ground_state": {"method": "r²SCAN", "program": "dft", "energy_above_hull_meV_per_atom": 8, "magnetic_order": "none"}, "notes_on_the_results": {"notes": ["The parameters are for atoms at rest. Velocities are for the γ ray of 73 keV. The splitting has the sign of eQVzz, for the ground level's tabulated quadrupole moment Q of +751 mb (Stone, IAEA, INDC(NDS)-0833, 2021). A site's number counts its element's sites in the structure's order.", "At Ir1 the calculation gives a quadrupole splitting of +0.05 mm/s, from Vzz = +0.32 along c and η = 0 (a coarser mesh of k-points changes it by 0.07 mm/s), with Vzz in 10²¹ V/m². The mesh changes the quadrupole splitting by more than its size, so it isn't given as a value.", "By Löwdin's projections in the DFT code, Ir1's d orbitals hold 8.65 electrons, and dxy + dx²−y² − (dxz + dyz)/2 − dz² is −0.09, with z along the axis of Vzz; Ir2's d orbitals hold 8.42 electrons, and dxy + dx²−y² − (dxz + dyz)/2 − dz² is +0.04, with z along the axis of Vzz. These counts move charge from anions to cations, so they compare only between sites with like neighbours, and to about 0.03 electron. A positive imbalance makes Vzz more positive, but uneven p orbitals, which aren't counted, often outweigh it.", "The isomer shift is against Ir metal, from the density at the nucleus by a straight line that is fitted to the measured shifts of 7 sites. So few sites make the known error itself unsure, and five of them are complex ions, which we calculated in salts of our own choice.", "The remaining notes are on the crystal's structure and ground state.", "The crystal lies 8 meV per atom above another structure of this formula, one from OQMD in space group Pnma."]}, "run_times": {"this_property": ["r²SCAN single point with electric field gradients (9 atoms, 2,880 k-points): 3.1 min on 4 vCPUs (Intel Xeon).", "r²SCAN single point with electric field gradients on a coarser k-mesh as a check (9 atoms, 1,296 k-points): 91 s on 4 vCPUs (Intel Xeon).", "r²SCAN single point (9 atoms, 588 k-points): 26 s on 4 vCPUs (AMD EPYC).", "Together these used 20 vCPU-minutes."]}}